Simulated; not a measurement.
{"formula": "KLi2BN2", "space_group": "I4/mmm", "property": "relaxed structure and formation energy", "method": {"name": "r²SCAN", "program": "dft", "known_error": "On compounds other than oxides and halides in our tests, it missed measured formation enthalpies by 0.06 eV per atom and volumes by 1.6% on average. Its competing phases and elements may have used any of our builds. Put on one zero, their energies agreed within 0.13 meV per atom in nine of ten, but about one magnetic run in fifty ended in another state."}, "notes": ["A learned potential took the relaxation's first steps, and DFT finished it. No distortion of lower symmetry was looked for, except any that an order of spins or orbitals brings, so the crystal may be unstable against one.", "The hull is built from a list of measured and predicted phases of these elements, in the same method. Most of those were relaxed by a learned potential and then loosely by DFT, which in a few left the potential's cell as it was.", "The formation energy is relative to bcc K, bcc Li, α-rhombohedral B and N₂ molecules.", "Our list of phases has no other structure of this formula, so none was compared.", "The gap in r²SCAN is typically 20 to 30% too narrow, by our tests."], "structure": {"cell": {"a": 3.917, "c": 9.125}, "sites": [["K", "2a", 0, 0, 0], ["Li", "4d", 0, 0.5, 0.25], ["B", "2b", 0, 0, 0.5], ["N", "4e", 0, 0, 0.3532]], "relaxed_in": "r²SCAN", "before_relaxation": {"source": "a calculated one, made by putting other elements into a structure from the Materials Project or the Crystallography Open Database and relaxing it with the learned potential PET-OMat", "space_group": "I4/mmm", "cell": {"a": 3.943, "c": 9.244}, "sites": [["K", "2a", 0, 0, 0], ["Li", "4d", 0, 0.5, 0.25], ["B", "2b", 0, 0, 0.5], ["N", "4e", 0, 0, 0.354]]}}, "values": {"formation_energy_eV_per_atom": -0.861, "energy_above_hull_meV_per_atom": 0, "cohesive_energy_eV_per_atom": 4.16, "band_gap_eV": 3.8, "gap_is_direct": false, "least_direct_gap_eV": 4.4, "density_g_per_cm3": 2.18, "volume_Å3_per_atom": 11.67, "magnetic_order": "none", "dimensions_of_bonding": 3, "is_polar": false, "nearest_neighbours_Å": {"B–N": 1.34, "Li–N": 2.17, "K–B": 2.77}, "neighbours": {"K": "4 B at 2.77 Å and 8 Li at 3.01 Å", "Li": "4 N at 2.17 Å, 4 Li at 2.77 Å, 4 K at 3.01 Å and 4 B at 3.01 Å", "B": "2 N at 1.34 Å (180° apart) and 4 K at 2.77 Å", "N": "1 B at 1.34 Å and 4 Li at 2.17 Å"}, "shortest_distances_of_other_pairs_Å": {"K–N": 3.08, "K–K": 3.92}, "lowest_mixture_of_other_formulas": [{"formula": "Li3BN2", "space_group": "P2_1/c", "share_of_atoms": 0.667, "formation_energy_eV_per_atom": -0.96, "structure_is_from": "the Materials Project"}, {"formula": "K3BN2", "space_group": "P2_1/c", "share_of_atoms": 0.333, "formation_energy_eV_per_atom": -0.566, "structure_is_from": "the Materials Project"}], "energy_above_that_mixture_meV_per_atom": -33}, "notes_on_the_results": {"notes": ["Through its 4 N, Li shares edges with 4 Li, and corners with 4 Li (Li–N–Li 129°). That count leaves out K and B.", "The relaxed crystal is itself among the listed phases, one from our own calculations.", "No moments survive from a start with parallel spins.", "The band gap is indirect, from the zone-boundary point k = (0, 0, 1) to Γ. The least direct gap lies at the zone-boundary point k = (0, 0, 1). Here k is in the reciprocal axes of the conventional cell."]}, "run_times": {"relaxation_and_ground_state": ["r²SCAN single point, 2 runs (6 atoms): 3 s (512 k-points) and 4 s (128 k-points, spin-polarised) on 4 vCPUs.", "r²SCAN relaxation (6 atoms, 128 k-points, 5 steps): 4 s on 4 vCPUs (Intel Xeon 6975P-C).", "r²SCAN single point with band energies, 2 runs (6 atoms, 128 k-points): 5 s (bands at 99 k-points) and 10 s (bands at 13 k-points) on 4 vCPUs (Intel Xeon).", "Together these used 1.7 vCPU-minutes."]}}